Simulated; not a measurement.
{"formula": "Tl3CuNb2Se12", "space_group": "P2_1/c", "property": "relaxed structure and ground state", "method": {"name": "RPBE", "program": "dft", "in_general": "The crystal is relaxed with density functional theory in a plane-wave PAW code, using RPBE, a GGA functional, with spin. DFT starts from a learned potential's guess (PET-MAD or PET-OMat) where that lies near the starting structure, and from the starting structure too where the guess goes far. A few collinear magnetic orders are tried wherever a moment survives, and the relaxation keeps the starting symmetry unless such an order lowers it. All this is at 0 K, for perfectly ordered crystals, without zero-point energy, spin–orbit coupling, a Hubbard U or long-range dispersion forces.", "caveats": ["Spin–orbit coupling, which is left out, may narrow this gap. In our tests on 202 insulators with thallium, pooled over methods from PBE and r²SCAN to hybrids and G₀W₀, it took 0.15 eV off the gap in the median, and up to 1.0."]}, "structure": {"cell": {"a": 10.659, "b": 16.378, "c": 19.461, "beta": 123.41}, "sites": [["Tl", "4e", 0.0781, 0.1312, 0.2417], ["Tl", "4e", 0.1929, 0.6261, 1.0454], ["Tl", "4e", 0.3107, 0.1303, 0.8803], ["Cu", "4e", 0.0937, 0.2117, 0.4129], ["Nb", "4e", 0.2257, 0.7384, 0.2353], ["Nb", "4e", 0.3966, 0.2309, 0.571], ["Se", "4e", 0.024, 0.6465, 0.6473], ["Se", "4e", 0.0098, 0.1237, -0.012], ["Se", "4e", 0.0993, 0.708, 0.8083], ["Se", "4e", 0.0911, 0.6077, 0.17], ["Se", "4e", 0.1282, 0.2473, 0.5497], ["Se", "4e", 0.338, 0.718, 0.6518], ["Se", "4e", 0.3606, 0.6812, 0.3927], ["Se", "4e", 0.3937, 0.6237, 0.8419], ["Se", "4e", 0.3374, 0.1895, 0.4335], ["Se", "4e", 0.4022, 0.11, 0.0636], ["Se", "4e", 0.3669, 0.1018, 0.6389], ["Se", "4e", 0.4896, 0.6925, 0.2675]], "relaxed_in": "RPBE", "starting_structure": "a measured one from the Crystallography Open Database", "before_relaxation": {"space_group": "P2_1/c", "cell": {"a": 9.575, "b": 13.172, "c": 16.83, "beta": 117.73}, "sites": [["Tl", "4e", 0.1076, 0.0904, 0.2336], ["Tl", "4e", 0.2391, 0.5797, 0.9969], ["Tl", "4e", 0.3253, 0.1179, 0.85], ["Cu", "4e", 0.1068, 0.1846, 0.4272], ["Nb", "4e", 0.2169, 0.7251, 0.2229], ["Nb", "4e", 0.4102, 0.222, 0.5837], ["Se", "4e", 0.0029, 0.6411, 0.6298], ["Se", "4e", 0.0041, 0.1147, 0.0177], ["Se", "4e", 0.0619, 0.7072, 0.8011], ["Se", "4e", 0.0881, 0.562, 0.1612], ["Se", "4e", 0.1307, 0.2258, 0.575], ["Se", "4e", 0.3333, 0.7203, 0.6204], ["Se", "4e", 0.3531, 0.6585, 0.3968], ["Se", "4e", 0.3597, 0.6012, 0.8231], ["Se", "4e", 0.3629, 0.1553, 0.4382], ["Se", "4e", 0.3916, 0.0844, 0.0617], ["Se", "4e", 0.3942, 0.0644, 0.6711], ["Se", "4e", 0.4973, 0.6792, 0.247]]}}, "values": {"volume_Å3_per_atom": 39.39, "density_g_per_cm3": 4.24, "formation_energy_eV_per_atom": -0.456, "band_gap_eV": 1.22, "least_direct_gap_eV": 1.24, "magnetic_order": "none"}, "measured": ["The calculation began from the structure of COD 4000525 (McGuire et al., Chemistry of Materials, 2005, doi:10.1021/cm050412c)."], "notes_on_the_results": {"notes": ["Relaxed Tl₃CuNb₂Se₁₂: space group P2_1/c, 72 atoms in the primitive cell, 39.39 Å³ per atom, 4.24 g/cm³", "Neighbours: Tl1 and Tl3 have 3 Se at 3.07 to 3.33 Å [distorted TlSe₃ trigonal pyramid; 1 more Se at 3.93 to 3.99 Å]. Tl2 has 3 Se (1 at 3.11, 1 at 3.17 and 1 at 3.48 Å) [TlSe₃, with angles of 79, 80 and 82°; 1 more Se at 3.85 Å]. Cu has 4 Se (2 at 2.43, 1 at 2.55 and 1 at 2.59 Å) and 2 Nb at 3.01 and 3.05 Å [CuSe₄ tetrahedron, angles 91 to 117°; 1 more Se at 3.41 Å]. Nb1 and Nb2 have 7 Se at 2.48 to 2.95 Å and 1 Cu at 3.01 to 3.05 Å [distorted NbSe₇ pentagonal bipyramid]. Se1 has 2 Se at 2.48 and 2.95 Å, 1 Cu at 2.59 Å, 1 Nb at 2.65 Å and 1 Tl at 3.31 Å. Se2 has 2 Se at 2.41 and 2.48 Å (97° apart). Se3 has 1 Nb at 2.59 Å, 2 Se at 2.95 Å and 1 Tl at 3.07 Å. Se4 and Se9 have 1 Cu at 2.43 Å, 1 Nb at 2.48 to 2.50 Å (Cu–Se–Nb 76°) and 2 Tl at 3.09 to 3.33 Å. Se5 has 1 Se at 2.41 Å, 1 Cu at 2.55 Å, 1 Nb at 2.67 Å and 1 Tl at 3.48 Å. Se6 and Se10 have 1 Se at 2.41 to 2.47 Å, 1 Nb at 2.59 to 2.61 Å (Se–Se–Nb 63 to 64°) and 1 Tl at 3.11 to 3.15 Å. Se7 has 2 Se at 2.47 and 2.95 Å and 2 Nb at 2.69 and 2.74 Å. Se8 and Se12 have 1 Se at 2.39 to 2.41 Å and 2 Nb (1 at 2.60 to 2.63 and 1 at 2.92 to 2.95 Å). Se11 has 1 Se at 2.39 Å and 1 Nb at 2.60 Å (Se–Se–Nb 63°). The shortest Tl–Cu distance is 3.50 Å, Nb–Nb 3.74 Å and Tl–Nb 3.92 Å.", "The strongest bonds, judged by their lengths, form chains, and the shortest contact between those is Se–Se at 4.10 Å.", "DFT ends in this structure from the starting structure. From a learned potential's guess it ends with 72 of the 72 atoms over 0.15 Å from their places here, by up to 1.26 Å for Tl, in a cell that is strained by up to 7%. That is 273 meV higher for all 72 atoms together, though on another k-mesh.", "Formation energy: −0.456 eV per atom, from hcp Tl (space group P6_3/mmc), fcc Cu (space group Fm-3m), bcc Nb (space group Im-3m) and trigonal Se (space group P3_121).", "Magnetism: no moments survive from a start with parallel spins.", "Band gap (RPBE): 1.22 eV, indirect, from the zone-boundary point k = (0.5, 0, −1) to Γ. The least direct gap is 1.24 eV, at Γ. Spin–orbit coupling, which is left out, may narrow this gap. In our tests on 202 insulators with thallium, pooled over methods from PBE and r²SCAN to hybrids and G₀W₀, it took 0.15 eV off the gap in the median, and up to 1.0. Here k is in the reciprocal axes of the conventional cell."]}, "run_times": {"this_calculation": ["The learned potential PET-MAD, first guess at the structure, which DFT may not use (72 atoms): 20 s on 4 vCPUs (Intel Xeon).", "RPBE single point, 2 runs (72 atoms, 6 k-points, spin-polarised): 48 s each on 16 vCPUs (AMD EPYC).", "RPBE relaxation, 7 runs (72 atoms): from 25 s (2 k-points, 2 steps) to 4.0 min (6 k-points, 18 steps) on 16 vCPUs, summing to 12 min.", "RPBE single point with band energies, 2 runs (72 atoms, 4 k-points): 2.1 min (bands at 20 k-points) and 2.2 min (bands at 22 k-points) on 16 vCPUs (Intel Xeon).", "Together these used 4.9 vCPU-hours."]}}